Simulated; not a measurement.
{"formula": "Ta2NiSe6", "space_group": "C2/m", "property": "relaxed structure and formation energy", "method": {"name": "r²SCAN+rVV10", "program": "dft", "known_error": "On layered crystals in our tests, it missed measured formation enthalpies by 0.08 eV per atom and volumes by 1.9% on average. Its competing phases and elements may have used any of our builds. Put on one zero, their energies agreed within 0.13 meV per atom in nine of ten, but about one magnetic run in fifty ended in another state."}, "notes": ["The values with spin–orbit coupling rest on a further run, with no atom moved. All the others leave it out.", "The hull is built from a list of measured and predicted phases of these elements, in the same method. Most of those were relaxed by a learned potential and then loosely by DFT, which in a few left the potential's cell as it was.", "In our tests the cohesive energies of 22 transition metals missed by 0.4 eV per atom on average, and a compound carries its elements' errors in proportion.", "The states at the Fermi level are averaged over about 0.1 eV.", "A label such as Se1 counts that element's sites, in the structure's order.", "The formation energy is relative to ferromagnetic fcc Ni, bcc Ta and trigonal Se.", "Our list of phases has no other structure of this formula, so none was compared."], "structure": {"cell": {"a": 12.641, "b": 3.394, "c": 10.414, "beta": 118.27}, "sites": [["Ni", "2a", 0, 0, 0], ["Ta", "4i", 0.3218, 0, 0.7128], ["Se", "4i", 0.0037, 0, 0.2255], ["Se", "4i", 0.2077, 0, 0.1184], ["Se", "4i", 0.3411, 0, 0.4621]], "relaxed_in": "r²SCAN+rVV10", "before_relaxation": {"source": "a calculated one from the Alexandria database", "space_group": "C2/m", "cell": {"a": 14.158, "b": 3.407, "c": 11.067, "beta": 123.32}, "sites": [["Ni", "2a", 0, 0, 0], ["Ta", "4i", 0.3251, 0, 0.7132], ["Se", "4i", 0.012, 0, 0.2198], ["Se", "4i", 0.1977, 0, 0.1251], ["Se", "4i", 0.3324, 0, 0.4692]]}}, "values": {"formation_energy_eV_per_atom": -0.755, "energy_above_hull_meV_per_atom": 10, "cohesive_energy_eV_per_atom": 4.95, "band_gap_eV": 0.0, "states_at_fermi_level_per_eV_per_atom": 0.18, "unenhanced_sommerfeld_coefficient_mJ_per_K2_per_mol_of_atoms": 0.42, "density_g_per_cm3": 7.55, "volume_Å3_per_atom": 21.86, "magnetic_order": "none", "formation_energy_with_spin_orbit_eV_per_atom": -0.752, "band_gap_with_spin_orbit_eV": 0.0, "states_at_fermi_level_with_spin_orbit_per_eV_per_atom": 0.18, "dimensions_of_bonding": 2, "is_polar": false, "nearest_neighbours_Å": {"Ni–Se": 2.31, "Ta–Se": 2.59}, "neighbours": {"Ni": "4 Se (2 at 2.31 and 2 at 2.33 Å) [NiSe₄ square]", "Ta": "7 Se at 2.59 to 2.73 Å", "Se1": "1 Ni at 2.33 Å and 2 Ta at 2.61 Å", "Se2": "1 Ni at 2.31 Å and 2 Ta at 2.59 Å", "Se3": "3 Ta (2 at 2.62 and 1 at 2.73 Å)"}, "shortest_distances_of_other_pairs_Å": {"Ni–Ta": 3.24, "Ni–Ni": 3.39, "Ta–Ta": 3.39}, "lowest_mixture_of_other_formulas": [{"formula": "TaSe3", "space_group": "P2_1/m", "share_of_atoms": 0.356, "formation_energy_eV_per_atom": -0.762, "structure_is_from": "the Materials Project"}, {"formula": "Ta2NiSe5", "space_group": "Cmcm", "share_of_atoms": 0.356, "formation_energy_eV_per_atom": -0.833, "structure_is_from": "the Materials Project"}, {"formula": "Ta2Ni3Se8", "space_group": "Pbam", "share_of_atoms": 0.289, "formation_energy_eV_per_atom": -0.685, "structure_is_from": "the Materials Project"}], "energy_above_that_mixture_meV_per_atom": 10}, "notes_on_the_results": {"notes": ["DFT reaches this structure both by itself and after a learned potential has taken the relaxation's first steps. No distortion of lower symmetry was looked for, except any that an order of spins or orbitals brings, so the crystal may be unstable against one.", "Through its 4 Se, Ni shares edges with 4 Ta. Through its 7 Se, Ta shares faces with 2 Ta, and edges with 2 Ni and 2 Ta.", "The strongest bonds, judged by their lengths, form layers, and the shortest contact between those is Se–Se at 3.55 Å.", "The relaxed crystal is itself among the listed phases, one built by analogy with a form of Ta₂PdSe₆.", "No lower state came from starting with parallel or opposed spins.", "It has no gap, as the valence and conduction bands overlap, by at least 0.56 eV.", "With spin–orbit coupling it has no gap, as the valence and conduction bands overlap by at least 0.54 eV. Without it there is none, as they overlap by at least 0.56 eV. The two overlaps come from different k-points, so a change in them needn't all be the coupling's."]}, "run_times": {"relaxation_and_ground_state": ["The learned potential PET-OMat, first guess at the structure, which DFT may not use (9 atoms): 8 s on 4 vCPUs (AMD EPYC).", "r²SCAN+rVV10 single point, 2 runs (9 atoms, 48 k-points, spin-polarised): 14 to 18 s each on 4 vCPUs (AMD EPYC).", "r²SCAN+rVV10 single point, 10 runs (light settings): from 6 s (9 atoms, 240 k-points) to 31 s (18 atoms, 120 k-points, spin-polarised) on 16 vCPUs (AMD EPYC), summing to 2.3 min.", "r²SCAN+rVV10 relaxation, 5 runs (9 atoms): from 9 s (81 k-points, 6 steps) to 22 s (480 k-points, 4 steps) on 16 vCPUs (AMD EPYC), summing to 75 s.", "r²SCAN+rVV10 single point with band energies, 3 runs (9 atoms, 240 k-points): from 9 s (bands at 30 k-points) to 12 s (bands at 314 k-points) on 16 vCPUs (AMD EPYC), summing to 32 s.", "r²SCAN+rVV10 single point with density of states (9 atoms, 108 k-points, 864-point k-mesh for the density of states): 15 s on 16 vCPUs (AMD EPYC).", "r²SCAN+rVV10+SOC single point with density of states (9 atoms, 108 k-points, 864-point k-mesh for the density of states): 54 s on 16 vCPUs (AMD EPYC).", "r²SCAN+rVV10+SOC single point with band energies (9 atoms, 108 k-points, bands at 11 k-points): 15 s on 16 vCPUs (AMD EPYC).", "Together these used 91 vCPU-minutes."]}}